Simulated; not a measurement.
{"fragment": "BH2F", "formula": "BH2F", "covered_by": "B*, 26 in the cell, or 23.2 a nm²", "face": "Mo(110)", "about": "Part of a network of reactions for the thermal atomic layer deposition of Mo on itself. The slab was cut from the crystal at rev-vdW-DF2's lattice (a = 3.149 Å), and is 6.7 Å thick, with its lowest 50% of atoms held. In rev-vdW-DF2's tests of this slab with Cl, CO and an adatom, a finer k-mesh than the energies' moved an energy of adsorption by up to 0.03 eV (1.5%), a wider cell (where the site was the same) by 0.02 eV (0.8%), and more held layers by 0.02 eV (0.9%), where the percentages are of those energies' mean size. ", "method": "Plane-wave PAW DFT in our DFT code. rev-vdW-DF2 made the structures and vibrations, from starts that learned potentials proposed, and r²SCAN+rVV10, optB88-vdW and RPBE are single points on those structures. optB88-vdW is close kin to rev-vdW-DF2, so their agreement shows little. RPBE has no dispersion, so it binds large fragments too weakly, to the slab and to each other. A star marks what is adsorbed. Energies are electronic, with no zero-point energy unless they say so. PET-MAD ran with D3 dispersion. The slab is Mo64, with its lowest 32 atoms held, in a cell of 1.12 nm² by 25 Å, with a dipole correction. Its k-mesh is 2×2 shifted for structures and 3×3 for energies, which are extrapolated from a Gaussian smearing of 0.2 eV. Each energy had a search for lower electronic states. rev-vdW-DF2's also tested for a magnet, and the other methods have spin only where it found one. In a bond or a structure the slab's atoms are marked (s) and the layer's (l), and z is from the slab's highest atom under the layer alone. Atoms count as bonded within 1.22 times the sum of their covalent radii plus 0.1 Å, and hollows of different stacking aren't told apart. Wavenumbers are with the slab held still, so by the reduced mass the stretch of a bond to one of its atoms is too low, by up to about half where that atom is much the lighter. The layer is held still too, so the stretch of a heavy atom's bond to one of its light atoms can be several times too low. The layer serves as the surface. Its atoms stay near their places in the lowest arrangement found in which all touch the slab, and none of the slab's moves by over about 1.8 Å. Each energy is taken against that layer alone. Whatever the equation names is added to the whole layer. Whether such a layer would form, or last at a process's temperature, isn't tested here.", "the_layer_alone_in_rev-vdW-DF2": {"copies_by_their_bonds": {"B to 3 Mo": 22, "B to 4 Mo": 4}, "contacts_of_bonding_length_between_copies": {"B–B": 40}}, "known_errors": ["Against 9 binding energies of H, O and small molecules on Ru, Rh and Ir, derived from measurements, the mean absolute error was 0.33 eV (29% of the mean size) in rev-vdW-DF2, 0.49 (43%) in r²SCAN+rVV10, 0.33 (29%) in optB88-vdW and 0.29 (25%) in RPBE. In rev-vdW-DF2, all of them were too strong. RPBE's error is mostly that of NH₃ and two alkanes, which it binds too weakly or not at all. In rev-vdW-DF2, 7 differences between them of over 0.2 eV (0.61 on average) were 25% off, and 100% had the right sign. So rev-vdW-DF2 missed our pass mark (0.2 eV and 25%, with differences under 50% off and 85% right in sign). Trends between faces are barely tested. No measured case had a halogen, a precursor or a large ligand, or was on Mo or a compound.", "That check is of clean faces. Among spectators only two values were checked, water's binding among O on Ru and CO's barrier to burning among O on Rh (with 0.44 of a layer, against the measured 0.5), and the mean absolute error was 0.18 eV (20% of the mean size) in rev-vdW-DF2, 0.33 (37%) in r²SCAN+rVV10, 0.18 (21%) in optB88-vdW and 0.27 (30%) in RPBE. These are too few for a pass.", "A lower arrangement may exist. A fragment that is no step's reactant has seldom had such a start.", "Of 161 random states and tops on covered faces, a search twice as long from another seed found one lower by over 0.1 eV for 29 (18%), by 1.12 eV at most, and only a higher one for 25. It found one for 1 of the 2 that had none.", "In 14 random cases with no spin in the narrower cells, VASP's r²SCAN+rVV10 gave the saddles' heights over their two ends within 0.008 eV of this program's on average (1.0% of their mean size), and 0.04 eV at worst."], "search": "The learned potential PET-MAD relaxed 40 starts, and then 16 changes to the lowest. Another learned potential relaxed the lowest again, with more starts. DFT relaxed 3 of the proposed structures.", "reaction": "BH2F(g) → BH2F*", "its_energy_eV": {"covered": {"rev-vdW-DF2": -1.34, "r²SCAN+rVV10": -1.45, "optB88-vdW": -1.27, "RPBE": -0.83, "range": "0.62 eV, 51% of their mean size (0.18 eV without RPBE)", "signs": "agree"}, "clean": {"rev-vdW-DF2": -2.05, "r²SCAN+rVV10": -2.3, "optB88-vdW": -1.94, "RPBE": -1.48}}, "rise_from_the_clean_face_eV": {"rev-vdW-DF2": 0.71, "r²SCAN+rVV10": 0.85, "optB88-vdW": 0.67, "RPBE": 0.65, "range": "0.20 eV, 28% of their mean size (0.18 eV without RPBE)", "signs": "agree"}, "in_rev-vdW-DF2": {"bonded": "B to 2 B; H to 1 B", "bonded_on_the_clean_face": "B to 3 Mo; H to 1 Mo (×2); F to 1 Mo", "bonds_to_the_slab_Å": {"B1–B(l)": [1.77, 1.99], "H2–B(l)": [1.25]}, "own_bonds_Å": {"B1–H3": 1.2, "B1–F4": 1.35}, "bader_charge_e": -0.29, "bader_charges_e": {"B1": 1.58, "H2": -0.48, "H3": -0.56, "F4": -0.83}, "work_function_eV": {"the_layer_alone": 5.95, "with_it": 6.0}, "structure_Å": "B1 0.00 0.00 3.23; H2 1.29 -0.83 2.70; H3 0.67 0.83 3.77; F4 -0.62 -0.94 3.97; B(l) -0.61 0.37 1.60; B(l) 0.84 -0.66 1.54"}, "doubts": ["Some of these results are doubtful; see the notes after them."], "notes_on_the_results": {"doubts": ["BH2F* is 0.29 eV higher in rev-vdW-DF2 in the lowest pose found with no bond past the usual limit."]}, "run_times": ["a search for a fragment's layers with the learned potential PET-MAD (90 atoms): 1,291 s on 16 vCPUs (AMD EPYC).", "anneals by molecular dynamics, and relaxations with a learned potential, and not DFT (90 atoms): 108 s on one shared H100.", "relaxations with a learned potential, and not DFT, 2 runs (90 to 94 atoms): 1 to 14 s each on one shared H100.", "rev-vdW-DF2 relaxation of a slab in our DFT code, 7 runs (90 to 94 atoms): 45 to 152 s each on 16 vCPUs (AMD EPYC, Intel Xeon).", "rev-vdW-DF2 single point on a slab in our DFT code, with a search for lower electronic states, 4 runs (90 to 94 atoms): 34 to 449 s each on 16 vCPUs (AMD EPYC, Intel Xeon).", "a search for a fragment's poses with the learned potential PET-MAD (94 atoms): 161 s on 16 vCPUs (Intel Xeon).", "r²SCAN+rVV10 single point on a slab in our DFT code, with a search for lower electronic states, 2 runs (90 to 94 atoms): 146 to 268 s each on 16 vCPUs (AMD EPYC, Intel Xeon).", "optB88-vdW single point on a slab in our DFT code, with a search for lower electronic states, 2 runs (90 to 94 atoms): 79 to 219 s each on 16 vCPUs (Intel Xeon).", "RPBE single point on a slab in our DFT code, with a search for lower electronic states, 2 runs (90 to 94 atoms): 72 to 146 s each on 16 vCPUs (Intel Xeon).", "rev-vdW-DF2 force constants of an adsorbate by finite differences in our DFT code (94 atoms): 1,676 s on 16 vCPUs (Intel Xeon)."]}